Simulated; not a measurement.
{"formula": "GdCu2ScO2Se2", "space_group": "P4mm", "property": "Mössbauer parameters", "of": {"nucleus": "155Gd"}, "method": {"name": "r²SCAN", "program": "dft", "known_error": "In our tests its isomer shifts missed 17 measured ones by 0.02 mm/s on average, of a range of 0.7."}, "notes": ["The parameters are for atoms at rest. Velocities are for the γ ray of 86.5 keV. The coupling is eQVzz, for the ground level's tabulated quadrupole moment Q of +1270 mb (Stone, IAEA, INDC(NDS)-0833, 2021).", "The isomer shift is against a source in SmPd₃, from the density at the nucleus by a straight line that is fitted to the measured shifts of 17 sites. Thirteen of those sites are in closely related silicides, and none is in an oxide. In our tests on three metals, Vzz was 0.4 to 1.6 times the measured one.", "Spin–orbit coupling is left out, which can move the gradients at and beside Gd. In our tests it moved some heavy elements' by next to nothing, and Bi's in Bi₂Se₃ by over half.", "The gradients are those of the magnetic state, whose order, uneven filling of the orbitals or slight distortion can give a site a gradient or an asymmetry that the structure's symmetry forbids.", "The remaining notes are on the crystal's structure and ground state.", "The gap in r²SCAN is typically 20 to 30% too narrow, by our tests.", "r²SCAN can choose the wrong magnetic order, or give one to a crystal that really has none."], "values": {"sites": {"Gd": {"isomer_shift_mm_per_s": 0.51, "quadrupole_coupling_mm_per_s": 3.45, "Vzz_1e21_V_per_m2": 7.84, "asymmetry": 0, "Vzz_axis": "along c"}}}, "structure": {"cell": {"a": 3.797, "c": 8.742}, "sites": [["Gd", "1a", 0, 0, 0], ["Cu", "2c", 0.5, 0, 0.3726], ["Sc", "1b", 0.5, 0.5, 0.754], ["O", "2c", 0.5, 0, 0.8573], ["Se", "1a", 0, 0, 0.554], ["Se", "1b", 0.5, 0.5, 0.1822]], "relaxed_in": "r²SCAN", "starting_structure": "a calculated one from the Open Quantum Materials Database"}, "ground_state": {"method": "r²SCAN", "program": "dft", "energy_above_hull_meV_per_atom": 57, "magnetic_order": "antiferromagnetic"}, "notes_on_the_results": {"notes": ["No hyperfine field is given, since in our tests at Eu and Gd its contact part was 3 to 8 times the whole measured field."]}, "run_times": {"this_property": ["r²SCAN single point with electric field gradients (16 atoms, 150 k-points, spin-polarised): 1.9 min on 4 vCPUs (Intel Xeon)."]}}